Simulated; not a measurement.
{"formula": "PbBrF", "space_group": "P4/nmm", "property": "stiffness", "units": {"bulk modulus": "GPa", "isotropic shear modulus": "GPa", "isotropic Young's modulus": "GPa", "elastic constant C₁₁": "GPa", "elastic constant C₁₂": "GPa", "elastic constant C₁₃": "GPa", "elastic constant C₃₃": "GPa", "elastic constant C₄₄": "GPa", "elastic constant C₆₆": "GPa"}, "notes": ["The starting structure is a measured one from the Crystallography Open Database, with 6 atoms in the primitive cell.", "A method without structure_from relaxed the crystal itself. Its time sums all of its runs on this crystal, with any search of magnetic orders. A method with structure_from starts from that ground state, whose runs its time leaves out, and so does one with relaxed_again_from, which then relaxes the crystal by its own method. Runs on elements and free atoms, which many crystals share, are mostly left out too. Machines differ, so like runs' times can differ severalfold. K-points are counted before symmetry."], "caution": "Some of these results are doubtful; see the notes after them.", "calculated": {"the local density approximation": [{"method": "LDA", "program": "our DFT code", "structure_from": "LDA", "calculation": "small strains", "values": {"bulk modulus": 57.6, "isotropic shear modulus": 21.6, "isotropic Young's modulus": 57.6, "isotropic Poisson's ratio": 0.333, "elastic constant C₁₁": 90.1, "elastic constant C₁₂": 50.5, "elastic constant C₁₃": 47.4, "elastic constant C₃₃": 61.2, "elastic constant C₄₄": 23.7, "elastic constant C₆₆": 35.9}, "vCPU_hours": 0.038, "longest_run": "Our DFT code, LDA relaxation in a fixed cell for the elastic constants (6 atoms, 150 k-points, 5 steps): 10 s on 4 vCPUs (AMD EPYC)"}], "GGAs": [{"method": "AM05", "program": "VASP 6.6.1", "structure_from": "AM05", "calculation": "small strains", "values": {"isotropic shear modulus": 12.1, "isotropic Young's modulus": 30.9, "isotropic Poisson's ratio": 0.276, "elastic constant C₁₁": 70.3, "elastic constant C₁₂": 34.6, "elastic constant C₁₃": 23.1, "elastic constant C₃₃": 14.5, "elastic constant C₄₄": 16.2, "elastic constant C₆₆": 27.2}}, {"method": "AM05, Hill's mean", "program": "VASP 6.6.1", "structure_from": "AM05", "calculation": "small strains", "values": {"bulk modulus": 23.0}}, {"method": "AM05, Reuss's bound, as under hydrostatic pressure", "program": "VASP 6.6.1", "structure_from": "AM05", "calculation": "small strains", "values": {"bulk modulus": 10.9}}, {"method": "BLYP", "program": "our DFT code", "structure_from": "BLYP", "calculation": "small strains", "qualified_as": {"elastic constant C₁₁": "from a calculation that gave no moduli", "elastic constant C₁₂": "from a calculation that gave no moduli", "elastic constant C₁₃": "from a calculation that gave no moduli", "elastic constant C₃₃": "from a calculation that gave no moduli", "elastic constant C₄₄": "from a calculation that gave no moduli", "elastic constant C₆₆": "from a calculation that gave no moduli"}, "caution": "Some of these results are doubtful; see the notes after them.", "values": {"elastic constant C₁₁": 33.3, "elastic constant C₁₂": 9.7, "elastic constant C₁₃": 0.0, "elastic constant C₃₃": 0.0, "elastic constant C₄₄": 0.0, "elastic constant C₆₆": 10.5}, "vCPU_hours": 0.059, "longest_run": "Our DFT code, BLYP relaxation in a fixed cell for the elastic constants (6 atoms, 72 k-points, cell with vacuum, 4 steps): 12 s on 4 vCPUs (AMD EPYC)"}, {"method": "PBE", "program": "our DFT code", "structure_from": "PBE", "calculation": "small strains", "values": {"isotropic shear modulus": 8.36, "isotropic Young's modulus": 20.8, "isotropic Poisson's ratio": 0.243, "elastic constant C₁₁": 60.0, "elastic constant C₁₂": 24.3, "elastic constant C₁₃": 11.0, "elastic constant C₃₃": 4.5, "elastic constant C₄₄": 8.8, "elastic constant C₆₆": 21.7}, "vCPU_hours": 0.041, "longest_run": "Our DFT code, PBE relaxation in a fixed cell for the elastic constants (6 atoms, 128 k-points, 4 steps): 10 s on 4 vCPUs (AMD EPYC)", "time_is_shared_with": ["PBE, Hill's mean", "PBE, Reuss's bound, as under hydrostatic pressure"]}, {"method": "PBE, Hill's mean", "program": "our DFT code", "structure_from": "PBE", "calculation": "small strains", "values": {"bulk modulus": 13.5}, "vCPU_hours": 0.041, "longest_run": "Our DFT code, PBE relaxation in a fixed cell for the elastic constants (6 atoms, 128 k-points, 4 steps): 10 s on 4 vCPUs (AMD EPYC)", "time_is_shared_with": ["PBE, Reuss's bound, as under hydrostatic pressure", "PBE"]}, {"method": "PBE, Reuss's bound, as under hydrostatic pressure", "program": "our DFT code", "structure_from": "PBE", "calculation": "small strains", "values": {"bulk modulus": 2.79}, "vCPU_hours": 0.041, "longest_run": "Our DFT code, PBE relaxation in a fixed cell for the elastic constants (6 atoms, 128 k-points, 4 steps): 10 s on 4 vCPUs (AMD EPYC)", "time_is_shared_with": ["PBE, Hill's mean", "PBE"]}, {"method": "PBEsol", "program": "our DFT code", "structure_from": "PBEsol", "calculation": "small strains", "values": {"isotropic shear modulus": 18.5, "isotropic Young's modulus": 49.1, "isotropic Poisson's ratio": 0.324, "elastic constant C₁₁": 79.7, "elastic constant C₁₂": 43.4, "elastic constant C₁₃": 38.4, "elastic constant C₃₃": 45.4, "elastic constant C₄₄": 20.8, "elastic constant C₆₆": 31.2}, "vCPU_hours": 0.062, "longest_run": "Our DFT code, PBEsol relaxation in a fixed cell for the elastic constants (6 atoms, 150 k-points, 5 steps): 14 s on 4 vCPUs (AMD EPYC)", "time_is_shared_with": ["PBEsol, Hill's mean", "PBEsol, Reuss's bound, as under hydrostatic pressure"]}, {"method": "PBEsol, Hill's mean", "program": "our DFT code", "structure_from": "PBEsol", "calculation": "small strains", "values": {"bulk modulus": 46.6}, "vCPU_hours": 0.062, "longest_run": "Our DFT code, PBEsol relaxation in a fixed cell for the elastic constants (6 atoms, 150 k-points, 5 steps): 14 s on 4 vCPUs (AMD EPYC)", "time_is_shared_with": ["PBEsol, Reuss's bound, as under hydrostatic pressure", "PBEsol"]}, {"method": "PBEsol, Reuss's bound, as under hydrostatic pressure", "program": "our DFT code", "structure_from": "PBEsol", "calculation": "small strains", "values": {"bulk modulus": 43.8}, "vCPU_hours": 0.062, "longest_run": "Our DFT code, PBEsol relaxation in a fixed cell for the elastic constants (6 atoms, 150 k-points, 5 steps): 14 s on 4 vCPUs (AMD EPYC)", "time_is_shared_with": ["PBEsol, Hill's mean", "PBEsol"]}, {"method": "revPBE", "program": "our DFT code", "structure_from": "revPBE", "calculation": "small strains", "qualified_as": {"elastic constant C₁₁": "from a calculation that gave no moduli", "elastic constant C₁₂": "from a calculation that gave no moduli", "elastic constant C₁₃": "from a calculation that gave no moduli", "elastic constant C₃₃": "from a calculation that gave no moduli", "elastic constant C₄₄": "from a calculation that gave no moduli", "elastic constant C₆₆": "from a calculation that gave no moduli"}, "caution": "Some of these results are doubtful; see the notes after them.", "values": {"elastic constant C₁₁": 41.3, "elastic constant C₁₂": 12.9, "elastic constant C₁₃": 0.3, "elastic constant C₃₃": 0.5, "elastic constant C₄₄": 0.1, "elastic constant C₆₆": 14.0}, "vCPU_hours": 0.036, "longest_run": "Our DFT code, revPBE relaxation in a fixed cell for the elastic constants (6 atoms, 100 k-points, 4 steps): 8 s on 4 vCPUs (AMD EPYC)"}, {"method": "RPBE", "program": "our DFT code", "structure_from": "RPBE", "calculation": "small strains", "caution": "Some of these results are doubtful; see the notes after them.", "values": {"isotropic shear modulus": 4.55, "isotropic Young's modulus": 11.4, "isotropic Poisson's ratio": 0.258, "elastic constant C₁₁": 43.5, "elastic constant C₁₂": 14.1, "elastic constant C₁₃": 1.3, "elastic constant C₃₃": 2.1, "elastic constant C₄₄": 0.6, "elastic constant C₆₆": 14.1}, "vCPU_hours": 0.062, "longest_run": "Our DFT code, RPBE relaxation in a fixed cell for the elastic constants (6 atoms, 100 k-points, 4 steps): 14 s on 4 vCPUs (AMD EPYC)", "time_is_shared_with": ["RPBE, Hill's mean", "RPBE, Reuss's bound, as under hydrostatic pressure"]}, {"method": "RPBE, Hill's mean", "program": "our DFT code", "structure_from": "RPBE", "calculation": "small strains", "caution": "Some of these results are doubtful; see the notes after them.", "values": {"bulk modulus": 7.88}, "vCPU_hours": 0.062, "longest_run": "Our DFT code, RPBE relaxation in a fixed cell for the elastic constants (6 atoms, 100 k-points, 4 steps): 14 s on 4 vCPUs (AMD EPYC)", "time_is_shared_with": ["RPBE, Reuss's bound, as under hydrostatic pressure", "RPBE"]}, {"method": "RPBE, Reuss's bound, as under hydrostatic pressure", "program": "our DFT code", "structure_from": "RPBE", "calculation": "small strains", "caution": "Some of these results are doubtful; see the notes after them.", "values": {"bulk modulus": 2.08}, "vCPU_hours": 0.062, "longest_run": "Our DFT code, RPBE relaxation in a fixed cell for the elastic constants (6 atoms, 100 k-points, 4 steps): 14 s on 4 vCPUs (AMD EPYC)", "time_is_shared_with": ["RPBE, Hill's mean", "RPBE"]}], "GGAs with dispersion forces": [{"method": "BEEF-vdW", "program": "VASP 6.6.1", "structure_from": "BEEF-vdW", "calculation": "small strains", "values": {"isotropic shear modulus": 10.8, "isotropic Young's modulus": 27.1, "isotropic Poisson's ratio": 0.25, "elastic constant C₁₁": 58.7, "elastic constant C₁₂": 23.4, "elastic constant C₁₃": 12.8, "elastic constant C₃₃": 11.0, "elastic constant C₄₄": 9.3, "elastic constant C₆₆": 20.5}}, {"method": "BEEF-vdW, Hill's mean", "program": "VASP 6.6.1", "structure_from": "BEEF-vdW", "calculation": "small strains", "values": {"bulk modulus": 18.0}}, {"method": "BEEF-vdW, Reuss's bound, as under hydrostatic pressure", "program": "VASP 6.6.1", "structure_from": "BEEF-vdW", "calculation": "small strains", "values": {"bulk modulus": 10.9}}, {"method": "optB86b-vdW", "program": "VASP 6.6.1", "structure_from": "optB86b-vdW", "calculation": "small strains", "values": {"isotropic shear modulus": 18.6, "isotropic Young's modulus": 49.2, "isotropic Poisson's ratio": 0.323, "elastic constant C₁₁": 77.5, "elastic constant C₁₂": 41.8, "elastic constant C₁₃": 37.8, "elastic constant C₃₃": 46.7, "elastic constant C₄₄": 20.8, "elastic constant C₆₆": 30.6}}, {"method": "optB86b-vdW, Hill's mean", "program": "VASP 6.6.1", "structure_from": "optB86b-vdW", "calculation": "small strains", "values": {"bulk modulus": 46.3}}, {"method": "optB86b-vdW, Reuss's bound, as under hydrostatic pressure", "program": "VASP 6.6.1", "structure_from": "optB86b-vdW", "calculation": "small strains", "values": {"bulk modulus": 44.1}}, {"method": "optB88-vdW", "program": "VASP 6.6.1", "structure_from": "optB88-vdW", "calculation": "small strains", "values": {"isotropic shear modulus": 17.6, "isotropic Young's modulus": 46.7, "isotropic Poisson's ratio": 0.326, "elastic constant C₁₁": 76.5, "elastic constant C₁₂": 40.7, "elastic constant C₁₃": 37.1, "elastic constant C₃₃": 43.9, "elastic constant C₄₄": 19.6, "elastic constant C₆₆": 29.2}}, {"method": "optB88-vdW, Hill's mean", "program": "VASP 6.6.1", "structure_from": "optB88-vdW", "calculation": "small strains", "values": {"bulk modulus": 44.8}}, {"method": "optB88-vdW, Reuss's bound, as under hydrostatic pressure", "program": "VASP 6.6.1", "structure_from": "optB88-vdW", "calculation": "small strains", "values": {"bulk modulus": 42.3}}, {"method": "PBE+D3", "program": "our DFT code", "structure_from": "PBE+D3", "calculation": "small strains", "values": {"isotropic shear modulus": 17.9, "isotropic Young's modulus": 47.3, "isotropic Poisson's ratio": 0.324, "elastic constant C₁₁": 75.2, "elastic constant C₁₂": 40.5, "elastic constant C₁₃": 36.6, "elastic constant C₃₃": 45.5, "elastic constant C₄₄": 19.7, "elastic constant C₆₆": 29.2}, "vCPU_hours": 0.032, "longest_run": "Our DFT code, PBE+D3 relaxation in a fixed cell for the elastic constants (6 atoms, 128 k-points, 5 steps): 7 s on 4 vCPUs (AMD EPYC)", "time_is_shared_with": ["PBE+D3, Hill's mean", "PBE+D3, Reuss's bound, as under hydrostatic pressure"]}, {"method": "PBE+D3, Hill's mean", "program": "our DFT code", "structure_from": "PBE+D3", "calculation": "small strains", "values": {"bulk modulus": 45.0}, "vCPU_hours": 0.032, "longest_run": "Our DFT code, PBE+D3 relaxation in a fixed cell for the elastic constants (6 atoms, 128 k-points, 5 steps): 7 s on 4 vCPUs (AMD EPYC)", "time_is_shared_with": ["PBE+D3, Reuss's bound, as under hydrostatic pressure", "PBE+D3"]}, {"method": "PBE+D3, Reuss's bound, as under hydrostatic pressure", "program": "our DFT code", "structure_from": "PBE+D3", "calculation": "small strains", "values": {"bulk modulus": 42.9}, "vCPU_hours": 0.032, "longest_run": "Our DFT code, PBE+D3 relaxation in a fixed cell for the elastic constants (6 atoms, 128 k-points, 5 steps): 7 s on 4 vCPUs (AMD EPYC)", "time_is_shared_with": ["PBE+D3, Hill's mean", "PBE+D3"]}, {"method": "rev-vdW-DF2", "program": "VASP 6.6.1", "structure_from": "rev-vdW-DF2", "calculation": "small strains", "values": {"isotropic shear modulus": 18.0, "isotropic Young's modulus": 47.8, "isotropic Poisson's ratio": 0.323, "elastic constant C₁₁": 76.1, "elastic constant C₁₂": 40.5, "elastic constant C₁₃": 36.7, "elastic constant C₃₃": 45.0, "elastic constant C₄₄": 20.0, "elastic constant C₆₆": 29.7}}, {"method": "rev-vdW-DF2, Hill's mean", "program": "VASP 6.6.1", "structure_from": "rev-vdW-DF2", "calculation": "small strains", "values": {"bulk modulus": 45.0}}, {"method": "rev-vdW-DF2, Reuss's bound, as under hydrostatic pressure", "program": "VASP 6.6.1", "structure_from": "rev-vdW-DF2", "calculation": "small strains", "values": {"bulk modulus": 42.7}}, {"method": "revPBE+D3", "program": "our DFT code", "structure_from": "revPBE+D3", "calculation": "small strains", "values": {"bulk modulus": 45.2, "isotropic shear modulus": 18.3, "isotropic Young's modulus": 48.5, "isotropic Poisson's ratio": 0.321, "elastic constant C₁₁": 72.4, "elastic constant C₁₂": 39.4, "elastic constant C₁₃": 36.1, "elastic constant C₃₃": 49.5, "elastic constant C₄₄": 20.0, "elastic constant C₆₆": 29.4}, "vCPU_hours": 0.088, "longest_run": "Our DFT code, revPBE+D3 relaxation in a fixed cell for the elastic constants (6 atoms, 128 k-points, 4 steps): 23 s on 4 vCPUs (AMD EPYC)"}, {"method": "rVV10", "program": "VASP 6.6.1", "structure_from": "rVV10", "calculation": "small strains", "values": {"isotropic shear modulus": 17.6, "isotropic Young's modulus": 47.1, "isotropic Poisson's ratio": 0.336, "elastic constant C₁₁": 77.7, "elastic constant C₁₂": 42.1, "elastic constant C₁₃": 39.8, "elastic constant C₃₃": 48.4, "elastic constant C₄₄": 19.6, "elastic constant C₆₆": 28.4}}, {"method": "rVV10, Hill's mean", "program": "VASP 6.6.1", "structure_from": "rVV10", "calculation": "small strains", "values": {"bulk modulus": 47.7}}, {"method": "rVV10, Reuss's bound, as under hydrostatic pressure", "program": "VASP 6.6.1", "structure_from": "rVV10", "calculation": "small strains", "values": {"bulk modulus": 45.8}}, {"method": "vdW-DF-cx", "program": "VASP 6.6.1", "structure_from": "vdW-DF-cx", "calculation": "small strains", "values": {"isotropic shear modulus": 19.6, "isotropic Young's modulus": 51.7, "isotropic Poisson's ratio": 0.322, "elastic constant C₁₁": 78.9, "elastic constant C₁₂": 43.0, "elastic constant C₁₃": 39.3, "elastic constant C₃₃": 50.6, "elastic constant C₄₄": 21.9, "elastic constant C₆₆": 32.3}}, {"method": "vdW-DF-cx, Hill's mean", "program": "VASP 6.6.1", "structure_from": "vdW-DF-cx", "calculation": "small strains", "values": {"bulk modulus": 48.5}}, {"method": "vdW-DF-cx, Reuss's bound, as under hydrostatic pressure", "program": "VASP 6.6.1", "structure_from": "vdW-DF-cx", "calculation": "small strains", "values": {"bulk modulus": 46.7}}, {"method": "vdW-DF2", "program": "VASP 6.6.1", "structure_from": "vdW-DF2", "calculation": "small strains", "values": {"isotropic shear modulus": 13.4, "isotropic Young's modulus": 35.5, "isotropic Poisson's ratio": 0.322, "elastic constant C₁₁": 66.4, "elastic constant C₁₂": 32.5, "elastic constant C₁₃": 28.5, "elastic constant C₃₃": 28.7, "elastic constant C₄₄": 14.6, "elastic constant C₆₆": 22.4}}, {"method": "vdW-DF2, Hill's mean", "program": "VASP 6.6.1", "structure_from": "vdW-DF2", "calculation": "small strains", "values": {"bulk modulus": 33.3}}, {"method": "vdW-DF2, Reuss's bound, as under hydrostatic pressure", "program": "VASP 6.6.1", "structure_from": "vdW-DF2", "calculation": "small strains", "values": {"bulk modulus": 28.7}}, {"method": "vdW-DF3-opt2", "program": "VASP 6.6.1", "structure_from": "vdW-DF3-opt2", "calculation": "small strains", "values": {"isotropic shear modulus": 18.7, "isotropic Young's modulus": 49.7, "isotropic Poisson's ratio": 0.325, "elastic constant C₁₁": 77.9, "elastic constant C₁₂": 41.9, "elastic constant C₁₃": 38.7, "elastic constant C₃₃": 48.9, "elastic constant C₄₄": 20.7, "elastic constant C₆₆": 30.6}}, {"method": "vdW-DF3-opt2, Hill's mean", "program": "VASP 6.6.1", "structure_from": "vdW-DF3-opt2", "calculation": "small strains", "values": {"bulk modulus": 47.4}}, {"method": "vdW-DF3-opt2, Reuss's bound, as under hydrostatic pressure", "program": "VASP 6.6.1", "structure_from": "vdW-DF3-opt2", "calculation": "small strains", "values": {"bulk modulus": 45.6}}], "meta-GGAs": [{"method": "LAK", "program": "VASP 6.6.1", "structure_from": "LAK", "calculation": "small strains", "values": {"isotropic shear modulus": 17.0, "isotropic Young's modulus": 44.9, "isotropic Poisson's ratio": 0.324, "elastic constant C₁₁": 77.7, "elastic constant C₁₂": 39.2, "elastic constant C₁₃": 35.2, "elastic constant C₃₃": 39.5, "elastic constant C₄₄": 18.9, "elastic constant C₆₆": 26.3}}, {"method": "LAK, Hill's mean", "program": "VASP 6.6.1", "structure_from": "LAK", "calculation": "small strains", "values": {"bulk modulus": 42.4}}, {"method": "LAK, Reuss's bound, as under hydrostatic pressure", "program": "VASP 6.6.1", "structure_from": "LAK", "calculation": "small strains", "values": {"bulk modulus": 38.8}}, {"method": "MS2", "program": "VASP 6.6.1", "structure_from": "MS2", "calculation": "small strains", "values": {"isotropic shear modulus": 16.2, "isotropic Young's modulus": 42.4, "isotropic Poisson's ratio": 0.31, "elastic constant C₁₁": 76.0, "elastic constant C₁₂": 40.9, "elastic constant C₁₃": 32.2, "elastic constant C₃₃": 30.6, "elastic constant C₄₄": 19.3, "elastic constant C₆₆": 29.8}}, {"method": "MS2, Hill's mean", "program": "VASP 6.6.1", "structure_from": "MS2", "calculation": "small strains", "values": {"bulk modulus": 37.1}}, {"method": "MS2, Reuss's bound, as under hydrostatic pressure", "program": "VASP 6.6.1", "structure_from": "MS2", "calculation": "small strains", "values": {"bulk modulus": 30.5}}, {"method": "revTPSS", "program": "VASP 6.6.1", "structure_from": "revTPSS", "calculation": "small strains", "values": {"isotropic shear modulus": 18.6, "isotropic Young's modulus": 48.9, "isotropic Poisson's ratio": 0.312, "elastic constant C₁₁": 75.4, "elastic constant C₁₂": 39.8, "elastic constant C₁₃": 35.3, "elastic constant C₃₃": 42.5, "elastic constant C₄₄": 21.7, "elastic constant C₆₆": 30.8}}, {"method": "revTPSS, Hill's mean", "program": "VASP 6.6.1", "structure_from": "revTPSS", "calculation": "small strains", "values": {"bulk modulus": 43.4}}, {"method": "revTPSS, Reuss's bound, as under hydrostatic pressure", "program": "VASP 6.6.1", "structure_from": "revTPSS", "calculation": "small strains", "values": {"bulk modulus": 40.7}}, {"method": "r²SCAN", "program": "our DFT code", "structure_from": "r²SCAN", "calculation": "small strains", "values": {"isotropic shear modulus": 17.1, "isotropic Young's modulus": 44.7, "isotropic Poisson's ratio": 0.306, "elastic constant C₁₁": 78.0, "elastic constant C₁₂": 39.2, "elastic constant C₁₃": 32.4, "elastic constant C₃₃": 32.9, "elastic constant C₄₄": 19.8, "elastic constant C₆₆": 29.2}, "vCPU_hours": 0.071, "longest_run": "Our DFT code, r²SCAN relaxation in a fixed cell for the elastic constants (6 atoms, 128 k-points, 6 steps): 18 s on 4 vCPUs (AMD EPYC)", "time_is_shared_with": ["r²SCAN, Hill's mean", "r²SCAN, Reuss's bound, as under hydrostatic pressure"]}, {"method": "r²SCAN", "program": "VASP 6.6.1", "structure_from": "r²SCAN", "calculation": "small strains", "values": {"isotropic shear modulus": 17.4, "isotropic Young's modulus": 45.3, "isotropic Poisson's ratio": 0.306, "elastic constant C₁₁": 77.8, "elastic constant C₁₂": 39.0, "elastic constant C₁₃": 32.6, "elastic constant C₃₃": 33.7, "elastic constant C₄₄": 20.2, "elastic constant C₆₆": 29.3}}, {"method": "r²SCAN+D3", "program": "our DFT code", "structure_from": "r²SCAN+D3", "calculation": "small strains", "values": {"isotropic shear modulus": 19.4, "isotropic Young's modulus": 51.1, "isotropic Poisson's ratio": 0.316, "elastic constant C₁₁": 82.0, "elastic constant C₁₂": 42.8, "elastic constant C₁₃": 37.9, "elastic constant C₃₃": 44.5, "elastic constant C₄₄": 22.2, "elastic constant C₆₆": 31.7}, "vCPU_hours": 0.047, "longest_run": "Our DFT code, r²SCAN+D3 relaxation in a fixed cell for the elastic constants (6 atoms, 128 k-points, 5 steps): 16 s on 4 vCPUs (AMD EPYC)", "time_is_shared_with": ["r²SCAN+D3, Hill's mean", "r²SCAN+D3, Reuss's bound, as under hydrostatic pressure"]}, {"method": "r²SCAN+D3, Hill's mean", "program": "our DFT code", "structure_from": "r²SCAN+D3", "calculation": "small strains", "values": {"bulk modulus": 46.3}, "vCPU_hours": 0.047, "longest_run": "Our DFT code, r²SCAN+D3 relaxation in a fixed cell for the elastic constants (6 atoms, 128 k-points, 5 steps): 16 s on 4 vCPUs (AMD EPYC)", "time_is_shared_with": ["r²SCAN+D3, Reuss's bound, as under hydrostatic pressure", "r²SCAN+D3"]}, {"method": "r²SCAN+D3, Reuss's bound, as under hydrostatic pressure", "program": "our DFT code", "structure_from": "r²SCAN+D3", "calculation": "small strains", "values": {"bulk modulus": 43.1}, "vCPU_hours": 0.047, "longest_run": "Our DFT code, r²SCAN+D3 relaxation in a fixed cell for the elastic constants (6 atoms, 128 k-points, 5 steps): 16 s on 4 vCPUs (AMD EPYC)", "time_is_shared_with": ["r²SCAN+D3, Hill's mean", "r²SCAN+D3"]}, {"method": "r²SCAN+D4", "program": "our DFT code", "structure_from": "r²SCAN+D4", "calculation": "small strains", "values": {"isotropic shear modulus": 18.9, "isotropic Young's modulus": 49.6, "isotropic Poisson's ratio": 0.315, "elastic constant C₁₁": 81.0, "elastic constant C₁₂": 42.0, "elastic constant C₁₃": 36.7, "elastic constant C₃₃": 41.9, "elastic constant C₄₄": 21.6, "elastic constant C₆₆": 31.0}, "vCPU_hours": 0.056, "longest_run": "Our DFT code, r²SCAN+D4 relaxation in a fixed cell for the elastic constants (6 atoms, 128 k-points, 5 steps): 15 s on 4 vCPUs (AMD EPYC)", "time_is_shared_with": ["r²SCAN+D4, Hill's mean", "r²SCAN+D4, Reuss's bound, as under hydrostatic pressure"]}, {"method": "r²SCAN+D4, Hill's mean", "program": "our DFT code", "structure_from": "r²SCAN+D4", "calculation": "small strains", "values": {"bulk modulus": 44.7}, "vCPU_hours": 0.056, "longest_run": "Our DFT code, r²SCAN+D4 relaxation in a fixed cell for the elastic constants (6 atoms, 128 k-points, 5 steps): 15 s on 4 vCPUs (AMD EPYC)", "time_is_shared_with": ["r²SCAN+D4, Reuss's bound, as under hydrostatic pressure", "r²SCAN+D4"]}, {"method": "r²SCAN+D4, Reuss's bound, as under hydrostatic pressure", "program": "our DFT code", "structure_from": "r²SCAN+D4", "calculation": "small strains", "values": {"bulk modulus": 41.0}, "vCPU_hours": 0.056, "longest_run": "Our DFT code, r²SCAN+D4 relaxation in a fixed cell for the elastic constants (6 atoms, 128 k-points, 5 steps): 15 s on 4 vCPUs (AMD EPYC)", "time_is_shared_with": ["r²SCAN+D4, Hill's mean", "r²SCAN+D4"]}, {"method": "r²SCAN+rVV10", "program": "our DFT code", "structure_from": "r²SCAN+rVV10", "calculation": "small strains", "values": {"isotropic shear modulus": 20.2, "isotropic Young's modulus": 53.4, "isotropic Poisson's ratio": 0.319, "elastic constant C₁₁": 83.8, "elastic constant C₁₂": 44.3, "elastic constant C₁₃": 40.0, "elastic constant C₃₃": 48.7, "elastic constant C₄₄": 23.1, "elastic constant C₆₆": 32.7}, "vCPU_hours": 0.097, "longest_run": "Our DFT code, r²SCAN+rVV10 relaxation in a fixed cell for the elastic constants (6 atoms, 128 k-points, 5 steps): 28 s on 4 vCPUs (Intel Xeon Platinum 8488C)", "time_is_shared_with": ["r²SCAN+rVV10, Hill's mean", "r²SCAN+rVV10, Reuss's bound, as under hydrostatic pressure"]}, {"method": "r²SCAN+rVV10, Hill's mean", "program": "our DFT code", "structure_from": "r²SCAN+rVV10", "calculation": "small strains", "values": {"bulk modulus": 49.0}, "vCPU_hours": 0.097, "longest_run": "Our DFT code, r²SCAN+rVV10 relaxation in a fixed cell for the elastic constants (6 atoms, 128 k-points, 5 steps): 28 s on 4 vCPUs (Intel Xeon Platinum 8488C)", "time_is_shared_with": ["r²SCAN+rVV10, Reuss's bound, as under hydrostatic pressure", "r²SCAN+rVV10"]}, {"method": "r²SCAN+rVV10, Reuss's bound, as under hydrostatic pressure", "program": "our DFT code", "structure_from": "r²SCAN+rVV10", "calculation": "small strains", "values": {"bulk modulus": 46.4}, "vCPU_hours": 0.097, "longest_run": "Our DFT code, r²SCAN+rVV10 relaxation in a fixed cell for the elastic constants (6 atoms, 128 k-points, 5 steps): 28 s on 4 vCPUs (Intel Xeon Platinum 8488C)", "time_is_shared_with": ["r²SCAN+rVV10, Hill's mean", "r²SCAN+rVV10"]}, {"method": "r²SCAN, Hill's mean", "program": "our DFT code", "structure_from": "r²SCAN", "calculation": "small strains", "values": {"bulk modulus": 38.5}, "vCPU_hours": 0.071, "longest_run": "Our DFT code, r²SCAN relaxation in a fixed cell for the elastic constants (6 atoms, 128 k-points, 6 steps): 18 s on 4 vCPUs (AMD EPYC)", "time_is_shared_with": ["r²SCAN, Reuss's bound, as under hydrostatic pressure", "r²SCAN"]}, {"method": "r²SCAN, Hill's mean", "program": "VASP 6.6.1", "structure_from": "r²SCAN", "calculation": "small strains", "values": {"bulk modulus": 38.9}}, {"method": "r²SCAN, Reuss's bound, as under hydrostatic pressure", "program": "our DFT code", "structure_from": "r²SCAN", "calculation": "small strains", "values": {"bulk modulus": 32.9}, "vCPU_hours": 0.071, "longest_run": "Our DFT code, r²SCAN relaxation in a fixed cell for the elastic constants (6 atoms, 128 k-points, 6 steps): 18 s on 4 vCPUs (AMD EPYC)", "time_is_shared_with": ["r²SCAN, Hill's mean", "r²SCAN"]}, {"method": "r²SCAN, Reuss's bound, as under hydrostatic pressure", "program": "VASP 6.6.1", "structure_from": "r²SCAN", "calculation": "small strains", "values": {"bulk modulus": 33.7}}, {"method": "SCAN", "program": "VASP 6.6.1", "structure_from": "SCAN", "calculation": "small strains", "values": {"isotropic shear modulus": 17.0, "isotropic Young's modulus": 44.7, "isotropic Poisson's ratio": 0.312, "elastic constant C₁₁": 78.5, "elastic constant C₁₂": 38.2, "elastic constant C₁₃": 33.4, "elastic constant C₃₃": 34.8, "elastic constant C₄₄": 18.5, "elastic constant C₆₆": 30.1}}, {"method": "SCAN, Hill's mean", "program": "VASP 6.6.1", "structure_from": "SCAN", "calculation": "small strains", "values": {"bulk modulus": 39.7}}, {"method": "SCAN, Reuss's bound, as under hydrostatic pressure", "program": "VASP 6.6.1", "structure_from": "SCAN", "calculation": "small strains", "values": {"bulk modulus": 34.7}}], "hybrid functionals": [{"method": "B3LYP", "program": "our DFT code", "structure_from": "B3LYP", "calculation": "small strains in a hybrid", "qualified_as": {"elastic constant C₁₁": "from a calculation that gave no moduli", "elastic constant C₁₂": "from a calculation that gave no moduli", "elastic constant C₁₃": "from a calculation that gave no moduli", "elastic constant C₃₃": "from a calculation that gave no moduli", "elastic constant C₄₄": "from a calculation that gave no moduli", "elastic constant C₆₆": "from a calculation that gave no moduli"}, "notes": ["Our DFT code strained the relaxed crystal in B3LYP. Its stresses are corrected for a coarse k-mesh by runs of r²SCAN."], "caution": "Some of these results are doubtful; see the notes after them.", "values": {"elastic constant C₁₁": 38.6, "elastic constant C₁₂": 11.0, "elastic constant C₁₃": 0.4, "elastic constant C₃₃": 0.6, "elastic constant C₄₄": 0.0, "elastic constant C₆₆": 13.0}, "vCPU_hours": 0.33, "longest_run": "Our DFT code, r²SCAN relaxation in a fixed cell for the elastic constants (6 atoms, 100 k-points, 4 steps): 20 s on 4 vCPUs (AMD EPYC)"}, {"method": "HSE06+D3", "program": "our DFT code", "structure_from": "HSE06+D3", "calculation": "small strains in HSE06", "notes": ["Our DFT code strained the relaxed crystal in HSE06+D3. Its stresses are corrected for a coarse k-mesh by runs of r²SCAN+rVV10."], "values": {"isotropic shear modulus": 21.1, "isotropic Young's modulus": 55.6, "isotropic Poisson's ratio": 0.316, "elastic constant C₁₁": 82.7, "elastic constant C₁₂": 44.2, "elastic constant C₁₃": 40.1, "elastic constant C₃₃": 53.9, "elastic constant C₄₄": 23.4, "elastic constant C₆₆": 33.9}, "vCPU_hours": 0.34, "longest_run": "Our DFT code, r²SCAN+rVV10 relaxation in a fixed cell for the elastic constants (6 atoms, 150 k-points, 5 steps): 16 s on 16 vCPUs (AMD EPYC)", "time_is_shared_with": ["HSE06+D3, Hill's mean", "HSE06+D3, Reuss's bound, as under hydrostatic pressure"]}, {"method": "HSE06+D3, Hill's mean", "program": "our DFT code", "structure_from": "HSE06+D3", "calculation": "small strains in HSE06", "notes": ["Our DFT code strained the relaxed crystal in HSE06+D3. Its stresses are corrected for a coarse k-mesh by runs of r²SCAN+rVV10."], "values": {"bulk modulus": 50.4}, "vCPU_hours": 0.34, "longest_run": "Our DFT code, r²SCAN+rVV10 relaxation in a fixed cell for the elastic constants (6 atoms, 150 k-points, 5 steps): 16 s on 16 vCPUs (AMD EPYC)", "time_is_shared_with": ["HSE06+D3, Reuss's bound, as under hydrostatic pressure", "HSE06+D3"]}, {"method": "HSE06+D3, on the crystal relaxed again in that", "program": "our DFT code", "relaxed_again_from": "HSE06", "calculation": "small strains in HSE06", "qualified_as": {"isotropic shear modulus": "relaxed again to a c axis 7% shorter than its ground state's", "isotropic Young's modulus": "relaxed again to a c axis 7% shorter than its ground state's", "isotropic Poisson's ratio": "relaxed again to a c axis 7% shorter than its ground state's", "elastic constant C₁₁": "relaxed again to a c axis 7% shorter than its ground state's", "elastic constant C₁₂": "relaxed again to a c axis 7% shorter than its ground state's", "elastic constant C₁₃": "relaxed again to a c axis 7% shorter than its ground state's", "elastic constant C₃₃": "relaxed again to a c axis 7% shorter than its ground state's", "elastic constant C₄₄": "relaxed again to a c axis 7% shorter than its ground state's", "elastic constant C₆₆": "relaxed again to a c axis 7% shorter than its ground state's"}, "values": {"isotropic shear modulus": 21.1, "isotropic Young's modulus": 55.6, "isotropic Poisson's ratio": 0.316, "elastic constant C₁₁": 82.7, "elastic constant C₁₂": 44.2, "elastic constant C₁₃": 40.1, "elastic constant C₃₃": 53.9, "elastic constant C₄₄": 23.4, "elastic constant C₆₆": 33.9}, "vCPU_hours": 0.43, "longest_run": "Our DFT code, HSE06+D3 relaxation in a fixed cell for the elastic constants (6 atoms, 32 k-points, 3 steps): 22 s on 16 vCPUs (Intel Xeon)", "time_is_shared_with": ["HSE06+D3, on the crystal relaxed again in that, Hill's mean", "HSE06+D3, on the crystal relaxed again in that, Reuss's bound, as under hydrostatic pressure"], "notes_on_the_results": {"notes": ["Our DFT code relaxed the crystal again in HSE06+D3, to a volume 6.9% smaller than in HSE06, and strained it in HSE06+D3. Its stresses are corrected for a coarse k-mesh by runs of r²SCAN+rVV10.", "In HSE06+D3 the crystal relaxed again to a c axis 7% shorter than its ground state's. So a difference from a value for the ground state's structure may be partly the structure's."]}}, {"method": "HSE06+D3, on the crystal relaxed again in that, Hill's mean", "program": "our DFT code", "relaxed_again_from": "HSE06", "calculation": "small strains in HSE06", "qualified_as": {"bulk modulus": "relaxed again to a c axis 7% shorter than its ground state's"}, "values": {"bulk modulus": 50.4}, "vCPU_hours": 0.43, "longest_run": "Our DFT code, HSE06+D3 relaxation in a fixed cell for the elastic constants (6 atoms, 32 k-points, 3 steps): 22 s on 16 vCPUs (Intel Xeon)", "time_is_shared_with": ["HSE06+D3, on the crystal relaxed again in that, Reuss's bound, as under hydrostatic pressure", "HSE06+D3, on the crystal relaxed again in that"], "notes_on_the_results": {"notes": ["Our DFT code relaxed the crystal again in HSE06+D3, to a volume 6.9% smaller than in HSE06, and strained it in HSE06+D3. Its stresses are corrected for a coarse k-mesh by runs of r²SCAN+rVV10.", "In HSE06+D3 the crystal relaxed again to a c axis 7% shorter than its ground state's. So a difference from a value for the ground state's structure may be partly the structure's."]}}, {"method": "HSE06+D3, on the crystal relaxed again in that, Reuss's bound, as under hydrostatic pressure", "program": "our DFT code", "relaxed_again_from": "HSE06", "calculation": "small strains in HSE06", "qualified_as": {"bulk modulus": "relaxed again to a c axis 7% shorter than its ground state's"}, "values": {"bulk modulus": 48.8}, "vCPU_hours": 0.43, "longest_run": "Our DFT code, HSE06+D3 relaxation in a fixed cell for the elastic constants (6 atoms, 32 k-points, 3 steps): 22 s on 16 vCPUs (Intel Xeon)", "time_is_shared_with": ["HSE06+D3, on the crystal relaxed again in that, Hill's mean", "HSE06+D3, on the crystal relaxed again in that"], "notes_on_the_results": {"notes": ["Our DFT code relaxed the crystal again in HSE06+D3, to a volume 6.9% smaller than in HSE06, and strained it in HSE06+D3. Its stresses are corrected for a coarse k-mesh by runs of r²SCAN+rVV10.", "In HSE06+D3 the crystal relaxed again to a c axis 7% shorter than its ground state's. So a difference from a value for the ground state's structure may be partly the structure's."]}}, {"method": "HSE06+D3, Reuss's bound, as under hydrostatic pressure", "program": "our DFT code", "structure_from": "HSE06+D3", "calculation": "small strains in HSE06", "notes": ["Our DFT code strained the relaxed crystal in HSE06+D3. Its stresses are corrected for a coarse k-mesh by runs of r²SCAN+rVV10."], "values": {"bulk modulus": 48.8}, "vCPU_hours": 0.34, "longest_run": "Our DFT code, r²SCAN+rVV10 relaxation in a fixed cell for the elastic constants (6 atoms, 150 k-points, 5 steps): 16 s on 16 vCPUs (AMD EPYC)", "time_is_shared_with": ["HSE06+D3, Hill's mean", "HSE06+D3"]}, {"method": "HSEsol", "program": "our DFT code", "structure_from": "HSEsol", "calculation": "small strains in a hybrid", "notes": ["Our DFT code strained the relaxed crystal in HSEsol. Its stresses are corrected for a coarse k-mesh by runs of r²SCAN."], "values": {"isotropic shear modulus": 19.6, "isotropic Young's modulus": 51.4, "isotropic Poisson's ratio": 0.312, "elastic constant C₁₁": 83.2, "elastic constant C₁₂": 43.5, "elastic constant C₁₃": 37.1, "elastic constant C₃₃": 42.8, "elastic constant C₄₄": 22.0, "elastic constant C₆₆": 32.9}, "vCPU_hours": 0.62, "longest_run": "Our DFT code, HSEsol relaxation in a fixed cell for the elastic constants (6 atoms, 32 k-points, 4 steps): 36 s on 16 vCPUs (AMD EPYC)", "time_is_shared_with": ["HSEsol, Hill's mean", "HSEsol, Reuss's bound, as under hydrostatic pressure"]}, {"method": "HSEsol, Hill's mean", "program": "our DFT code", "structure_from": "HSEsol", "calculation": "small strains in a hybrid", "notes": ["Our DFT code strained the relaxed crystal in HSEsol. Its stresses are corrected for a coarse k-mesh by runs of r²SCAN."], "values": {"bulk modulus": 45.6}, "vCPU_hours": 0.62, "longest_run": "Our DFT code, HSEsol relaxation in a fixed cell for the elastic constants (6 atoms, 32 k-points, 4 steps): 36 s on 16 vCPUs (AMD EPYC)", "time_is_shared_with": ["HSEsol, Reuss's bound, as under hydrostatic pressure", "HSEsol"]}, {"method": "HSEsol, Reuss's bound, as under hydrostatic pressure", "program": "our DFT code", "structure_from": "HSEsol", "calculation": "small strains in a hybrid", "notes": ["Our DFT code strained the relaxed crystal in HSEsol. Its stresses are corrected for a coarse k-mesh by runs of r²SCAN."], "values": {"bulk modulus": 41.8}, "vCPU_hours": 0.62, "longest_run": "Our DFT code, HSEsol relaxation in a fixed cell for the elastic constants (6 atoms, 32 k-points, 4 steps): 36 s on 16 vCPUs (AMD EPYC)", "time_is_shared_with": ["HSEsol, Hill's mean", "HSEsol"]}, {"method": "PBE0", "program": "our DFT code", "structure_from": "PBE0", "calculation": "small strains in a hybrid", "notes": ["Our DFT code strained the relaxed crystal in PBE0. Its stresses are corrected for a coarse k-mesh by runs of r²SCAN."], "values": {"isotropic shear modulus": 13.9, "isotropic Young's modulus": 35.5, "isotropic Poisson's ratio": 0.281, "elastic constant C₁₁": 72.4, "elastic constant C₁₂": 34.2, "elastic constant C₁₃": 24.3, "elastic constant C₃₃": 18.7, "elastic constant C₄₄": 16.3, "elastic constant C₆₆": 27.3}, "vCPU_hours": 0.3, "longest_run": "Our DFT code, r²SCAN relaxation in a fixed cell for the elastic constants (6 atoms, 128 k-points, 6 steps): 18 s on 4 vCPUs (AMD EPYC)", "time_is_shared_with": ["PBE0, Hill's mean", "PBE0, Reuss's bound, as under hydrostatic pressure"]}, {"method": "PBE0, Hill's mean", "program": "our DFT code", "structure_from": "PBE0", "calculation": "small strains in a hybrid", "notes": ["Our DFT code strained the relaxed crystal in PBE0. Its stresses are corrected for a coarse k-mesh by runs of r²SCAN."], "values": {"bulk modulus": 27.0}, "vCPU_hours": 0.3, "longest_run": "Our DFT code, r²SCAN relaxation in a fixed cell for the elastic constants (6 atoms, 128 k-points, 6 steps): 18 s on 4 vCPUs (AMD EPYC)", "time_is_shared_with": ["PBE0, Reuss's bound, as under hydrostatic pressure", "PBE0"]}, {"method": "PBE0, Reuss's bound, as under hydrostatic pressure", "program": "our DFT code", "structure_from": "PBE0", "calculation": "small strains in a hybrid", "notes": ["Our DFT code strained the relaxed crystal in PBE0. Its stresses are corrected for a coarse k-mesh by runs of r²SCAN."], "values": {"bulk modulus": 17.4}, "vCPU_hours": 0.3, "longest_run": "Our DFT code, r²SCAN relaxation in a fixed cell for the elastic constants (6 atoms, 128 k-points, 6 steps): 18 s on 4 vCPUs (AMD EPYC)", "time_is_shared_with": ["PBE0, Hill's mean", "PBE0"]}, {"method": "r²SCAN0", "program": "our DFT code", "structure_from": "r²SCAN0", "calculation": "small strains in a hybrid", "notes": ["Our DFT code strained the relaxed crystal in r²SCAN0. Its stresses are corrected for a coarse k-mesh by runs of r²SCAN."], "values": {"isotropic shear modulus": 17.9, "isotropic Young's modulus": 46.5, "isotropic Poisson's ratio": 0.3, "elastic constant C₁₁": 80.2, "elastic constant C₁₂": 39.3, "elastic constant C₁₃": 32.1, "elastic constant C₃₃": 33.2, "elastic constant C₄₄": 20.0, "elastic constant C₆₆": 30.7}, "vCPU_hours": 0.42, "longest_run": "Our DFT code, r²SCAN0 relaxation in a fixed cell for the elastic constants (6 atoms, 32 k-points, 5 steps): 30 s on 16 vCPUs (AMD EPYC)", "time_is_shared_with": ["r²SCAN0, Hill's mean", "r²SCAN0, Reuss's bound, as under hydrostatic pressure"]}, {"method": "r²SCAN0, Hill's mean", "program": "our DFT code", "structure_from": "r²SCAN0", "calculation": "small strains in a hybrid", "notes": ["Our DFT code strained the relaxed crystal in r²SCAN0. Its stresses are corrected for a coarse k-mesh by runs of r²SCAN."], "values": {"bulk modulus": 38.8}, "vCPU_hours": 0.42, "longest_run": "Our DFT code, r²SCAN0 relaxation in a fixed cell for the elastic constants (6 atoms, 32 k-points, 5 steps): 30 s on 16 vCPUs (AMD EPYC)", "time_is_shared_with": ["r²SCAN0, Reuss's bound, as under hydrostatic pressure", "r²SCAN0"]}, {"method": "r²SCAN0, Reuss's bound, as under hydrostatic pressure", "program": "our DFT code", "structure_from": "r²SCAN0", "calculation": "small strains in a hybrid", "notes": ["Our DFT code strained the relaxed crystal in r²SCAN0. Its stresses are corrected for a coarse k-mesh by runs of r²SCAN."], "values": {"bulk modulus": 33.2}, "vCPU_hours": 0.42, "longest_run": "Our DFT code, r²SCAN0 relaxation in a fixed cell for the elastic constants (6 atoms, 32 k-points, 5 steps): 30 s on 16 vCPUs (AMD EPYC)", "time_is_shared_with": ["r²SCAN0, Hill's mean", "r²SCAN0"]}, {"method": "r²SCANh", "program": "our DFT code", "structure_from": "r²SCANh", "calculation": "small strains in a hybrid", "notes": ["Our DFT code strained the relaxed crystal in r²SCANh. Its stresses are corrected for a coarse k-mesh by runs of r²SCAN."], "values": {"isotropic shear modulus": 17.5, "isotropic Young's modulus": 45.7, "isotropic Poisson's ratio": 0.304, "elastic constant C₁₁": 79.0, "elastic constant C₁₂": 39.4, "elastic constant C₁₃": 32.4, "elastic constant C₃₃": 33.3, "elastic constant C₄₄": 20.2, "elastic constant C₆₆": 29.9}, "vCPU_hours": 0.3, "longest_run": "Our DFT code, r²SCANh relaxation in a fixed cell for the elastic constants (6 atoms, 32 k-points, 3 steps): 15 s on 16 vCPUs (AMD EPYC)", "time_is_shared_with": ["r²SCANh, Hill's mean", "r²SCANh, Reuss's bound, as under hydrostatic pressure"]}, {"method": "r²SCANh, Hill's mean", "program": "our DFT code", "structure_from": "r²SCANh", "calculation": "small strains in a hybrid", "notes": ["Our DFT code strained the relaxed crystal in r²SCANh. Its stresses are corrected for a coarse k-mesh by runs of r²SCAN."], "values": {"bulk modulus": 38.8}, "vCPU_hours": 0.3, "longest_run": "Our DFT code, r²SCANh relaxation in a fixed cell for the elastic constants (6 atoms, 32 k-points, 3 steps): 15 s on 16 vCPUs (AMD EPYC)", "time_is_shared_with": ["r²SCANh, Reuss's bound, as under hydrostatic pressure", "r²SCANh"]}, {"method": "r²SCANh, Reuss's bound, as under hydrostatic pressure", "program": "our DFT code", "structure_from": "r²SCANh", "calculation": "small strains in a hybrid", "notes": ["Our DFT code strained the relaxed crystal in r²SCANh. Its stresses are corrected for a coarse k-mesh by runs of r²SCAN."], "values": {"bulk modulus": 33.3}, "vCPU_hours": 0.3, "longest_run": "Our DFT code, r²SCANh relaxation in a fixed cell for the elastic constants (6 atoms, 32 k-points, 3 steps): 15 s on 16 vCPUs (AMD EPYC)", "time_is_shared_with": ["r²SCANh, Hill's mean", "r²SCANh"]}]}, "without_a_value": [{"methods": ["AFQMC on the volume, on r²SCAN in our DFT code"], "why": "It ran, and gave no value of this that we count. Its report says: The three energies give 21.5 ± 0.9 Å³ per atom and a bulk modulus of 54 ± 41 GPa, which are too unsure to count as values."}, {"methods": ["quasi-harmonic phonons (functional: r2SCAN), on r²SCAN in our DFT code"], "why": "It ran, and gave no value of this that we count. Its report says: The bulk modulus, 32.4 GPa in the static crystal, changes far more steeply with that than a crystal's usually does. So the 13.4 GPa that it comes to when warm isn't counted as a result, and the coefficients, which are divided by it, are less sure."}, {"methods": ["quasi-harmonic phonons (functional: PBEsol), on r²SCAN in our DFT code"], "why": "It ran, and gave no value of this that we count. Its report says: The bulk modulus, 43.7 GPa in the static crystal, changes far more steeply with that than a crystal's usually does. So the 25.6 GPa that it comes to when warm isn't counted as a result, and the coefficients, which are divided by it, are less sure."}, {"methods": ["quasi-harmonic phonons in a learned potential (potential: PET-MAD), on r²SCAN in our DFT code"], "why": "It ran, and gave no value of this that we count. Its report says: The bulk modulus, 35.7 GPa in the static crystal, changes far more steeply with that than a crystal's usually does. So the 21.8 GPa that it comes to when warm isn't counted as a result, and the coefficients, which are divided by it, are less sure."}, {"methods": ["quasi-harmonic phonons in a learned potential (potential: PET-OMAD), on r²SCAN in our DFT code"], "why": "It ran, and gave no value of this that we count. Its report says: The bulk modulus, 40.3 GPa in the static crystal, changes far more steeply with that than a crystal's usually does. So the 24.8 GPa that it comes to when warm isn't counted as a result, and the coefficients, which are divided by it, are less sure."}, {"methods": ["quasi-harmonic phonons in a learned potential (potential: PET-OMat), on r²SCAN in our DFT code"], "why": "It ran, and gave no value of this that we count. Its report says: Thermal expansion, quasi-harmonic to first order, in the learned potential PET-OMat, which learned PBE: not settled, since the potential, relaxing the crystal in place of DFT, turns it into layers, chains or molecules, and has no dispersion to hold those together."}, {"methods": ["the RPA on the bulk modulus, on r²SCAN in our DFT code"], "why": "It ran, and gave no value of this that we count. Its report says: This result is too unsure to count as a result, since its error is over 15% of the modulus."}, {"methods": ["small strains, on OFR2 in VASP"], "why": "It ran, and gave no value of this that we count. Its report says: Stiffness: no reliable result. Two cells with opposite strains lie on average 0.04 meV per atom lower than they would if their stress were linear in the strain, so the stresses give no reliable elastic constants. That happens where the atoms are about to shift off their places, and any strain of that kind tips them."}], "notes_on_the_results": {"notes_on_several_methods": [{"methods": ["BLYP", "revPBE", "RPBE", "RPBE, Hill's mean", "RPBE, Reuss's bound, as under hydrostatic pressure", "B3LYP"], "note": "Its relaxation moved far from the starting structure, so its bonding may differ from the real crystal's."}]}}